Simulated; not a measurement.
{"formula": "CaRu2Si2", "space_group": "Fddd", "property": "optical response and colour of a metal", "method": {"name": "r²SCAN", "program": "dft", "known_error": "In our tests on 21 metals, its reflectance near 633 nm missed the measured one by 4 percentage points in the median, but by 19 to 28 in copper, TiN and AuAl₂, and in an earlier test by 38 in VN."}, "notes": ["The spectrum is that of independent particles, without local fields or spin–orbit coupling. The free electrons' damping isn't calculated, but taken as 0.1 eV. The transitions between bands are smeared by 0.1 eV, and their lifetimes, which would smooth peaks and dips, are left out.", "A reflectance is a flat surface's at normal incidence, and the colour is that of its mirror reflection in daylight. They and ε are means over polarisations. The film is free-standing and has that mean ε, and the sunlight is AM1.5G. The sphere is far smaller than the wavelength, and a value for a range is a mean over photon energy. The dip is the lowest clear local minimum from 390 to 750 nm, and its place is only rough.", "The lowest plasmon is taken as the first energy at which ε₁ rises through zero with an ε₂ under 2, or under 5 if that zero is sharp. The strongest peak of energy loss can lie far higher. Over 8 eV ε₁ often grazes zero, so the plasmon can be many eV wide, and another zero could have counted. Its energy hasn't been tested against measurement."], "caution": "The crystal's structure or ground state is in some doubt; see the notes after the results.", "structure": {"origin_choice": 2, "cell": {"a": 5.813, "b": 10.088, "c": 12.498}, "sites": [["Ca", "8a", 0.125, 0.125, 0.125], ["Ru", "16g", 0.125, 0.125, 0.5056], ["Si", "16f", 0.125, 0.4439, 0.125]], "relaxed_in": "r²SCAN", "starting_structure": "a calculated one from the Alexandria database"}, "values": {"unscreened_plasma_energy_of_free_electrons_eV": 1.7, "least_unscreened_plasma_energy_over_polarisations_eV": 1.15, "polarisation_of_plasmon_and_onset": "along b", "lowest_plasmon_eV": 18.2, "interband_onset_eV": null, "reflectance_percent": {"450 nm": 43, "550 nm": 41, "633 nm": 42, "650 nm": 43}, "permittivity_at_633_nm": {"ε1": 3.0, "ε2": 13}, "dip_in_reflectance": {"wavelength_nm": 580, "reflectance_percent": 40}, "interband_ε2": {"0.5 eV": 32, "0.75 eV": 14, "1 eV": 26, "1.25 eV": 22, "1.5 eV": 19, "2 eV": 13, "3 eV": 12, "5 eV": 6.1}, "colour_CIELAB": {"L*": 70, "a*": 0, "b*": -2, "C*": 2}, "sunlight_absorbed_by_an_opaque_piece_percent": 53, "daylight_through_a_10_nm_film_percent": 34, "width_of_hyperbolic_range_eV": 0.29, "absorption_of_a_small_sphere_in_water_um2_per_um3": {"400 to 700 nm": 15, "700 to 1350 nm": 6.8}, "mean_interband_ε2_from_800_to_2500_nm": 21}, "ground_state": {"method": "r²SCAN", "program": "dft", "energy_above_hull_meV_per_atom": 35, "magnetic_order": "none"}, "notes_on_the_results": {"notes": ["The free electrons' plasma energy is 1.70 eV (1.2 along a, 2.3 along b and 1.4 along c). The plasmon is given for light polarised along b, where the crystal conducts best. That polarisation's ε₁ first rises through zero at 1.00 eV, but with an ε₂ of 11 that is too damped to count as a plasmon. The lowest zero that is sharp, or has little loss, is the plasmon at 18.20 eV.", "Up to 8 eV, the mean ε₂ of the transitions between bands has a local peak of 26 at 1.1 eV. For light polarised along b, the ε₂ of the transitions between bands is already over 1 at 0.3 eV, the lowest energy that is looked at, so no onset is given. A clear window, in which it stays under 1 just above the plasmon, is looked for only where the plasmon lies under 5 eV.", "At 633 nm, by axis, ε is 2.3 + 14i along a, 6.1 + 6.3i along b and 0.53 + 20i along c. Depending on the polarisation, it reflects 46% along a, 28% along b and 53% along c, a contrast of 25 points.", "The absorption of a small sphere of it in water has no strong, clear peak between 0.5 and 5 eV, but rises to 47 μm² per μm³ by 5 eV. The sphere's plasmon needs ε₁ near −3.5 and a small ε₂.", "From 0.54 eV to 0.83 eV the crystal is hyperbolic: ε₁ is negative for one polarisation and positive for another, and in both larger in size than ε₂. The loss matters least at 0.68 eV, where ε is 23 + 7.1i along a, −26 + 14i along b and 13 + 24i along c. Its lower end is set by the positive ε₁, and just beyond it ε is 11 + 11i along a. Its upper end is set by the negative ε₁, and just beyond it ε is −8.4 + 8.9i along b.", "The remaining notes are on the crystal's structure and ground state.", "The crystal lies 35 meV per atom above another structure of this formula, one built by analogy with a form of CaRu₂Ge₂, in space group I4/mmm.", "The ground state's bands, in r²SCAN, touch or overlap only slightly, and that functional can close a real gap."]}, "run_times": {"this_property": ["r²SCAN single point with independent-particle optics (10 atoms, 384 k-points, 192-point k-mesh for the optics, 136 bands, k·p interpolation between the k-points): 98 s on 4 vCPUs (AMD EPYC)."]}}